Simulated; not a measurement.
{"formula": "CaAu2Ge2", "space_group": "I4/mmm", "property": "relaxed structure and formation energy", "method": {"name": "r²SCAN", "program": "our DFT code", "known_error": "On alloys and other crystals with few anions or none in our tests, it missed measured formation enthalpies by 0.05 eV per atom and volumes by 1.5% on average. Its competing phases and elements may have used any of our builds. Put on one zero, their energies agreed within 0.13 meV per atom in nine of ten, but about one magnetic run in fifty ended in another state."}, "notes": ["A learned potential took the relaxation's first steps, and DFT finished it. No distortion of lower symmetry was looked for, except any that an order of spins or orbitals brings, so the crystal may be unstable against one.", "The values with spin–orbit coupling rest on a further run, with no atom moved. All the others leave it out. In our tests on six compounds, our DFT code and VASP differed by 0.01 eV per atom on average in the coupling's effect on the formation energy.", "The hull is built from a list of measured and predicted phases of these elements, in the same method. Most of those were relaxed by a learned potential and then loosely by DFT, which in a few left the potential's cell as it was.", "In our tests the cohesive energies of 22 transition metals missed by 0.4 eV per atom on average, and a compound carries its elements' errors in proportion.", "The states at the Fermi level are averaged over about 0.1 eV.", "A crystal with this formula and space group has been made, but this one began from another, predicted structure, and needn't have the same arrangement of atoms.", "The formation energy is relative to fcc Ca, fcc Au and diamond Ge."], "structure": {"cell": {"a": 4.117, "c": 12.282}, "sites": [["Ca", "2a", 0, 0, 0], ["Au", "4e", 0, 0, 0.3904], ["Ge", "4d", 0, 0.5, 0.25]], "relaxed_in": "r²SCAN", "before_relaxation": {"source": "a calculated one from the Alexandria database", "space_group": "I4/mmm", "cell": {"a": 4.126, "c": 12.632}, "sites": [["Ca", "2a", 0, 0, 0], ["Au", "4e", 0, 0, 0.3924], ["Ge", "4d", 0, 0.5, 0.25]]}}, "values": {"formation_energy_eV_per_atom": -0.364, "energy_above_hull_meV_per_atom": 132, "cohesive_energy_eV_per_atom": 3.7, "band_gap_eV": 0.0, "states_at_fermi_level_per_eV_per_atom": 0.47, "unenhanced_sommerfeld_coefficient_mJ_per_K2_per_mol_of_atoms": 1.11, "density_g_per_cm3": 9.24, "volume_Å3_per_atom": 20.82, "magnetic_order": "none", "formation_energy_with_spin_orbit_eV_per_atom": -0.381, "band_gap_with_spin_orbit_eV": 0.0, "states_at_fermi_level_with_spin_orbit_per_eV_per_atom": 0.48, "dimensions_of_bonding": 3, "is_polar": false, "nearest_neighbours_Å": {"Au–Ge": 2.69, "Ca–Au": 3.21}, "neighbours": {"Ca": "8 Au at 3.21 Å and 8 Ge at 3.70 Å", "Au": "4 Ge at 2.69 Å, 1 Au at 2.69 Å and 4 Ca at 3.21 Å", "Ge": "4 Au at 2.69 Å, 4 Ge at 2.91 Å and 4 Ca at 3.70 Å"}, "lowest_mixture_of_other_formulas": [{"formula": "Ca3Au9Ge2", "space_group": "Pnnm", "share_of_atoms": 0.467, "formation_energy_eV_per_atom": -0.557, "structure_is_from": "the Materials Project"}, {"formula": "CaAuGe", "space_group": "Pnma", "share_of_atoms": 0.3, "formation_energy_eV_per_atom": -0.788, "structure_is_from": "the Materials Project"}, {"formula": "Ge", "share_of_atoms": 0.233}], "energy_above_that_mixture_meV_per_atom": 132}, "measured": ["Measured: density 9.58 g/cm³ (ThCr2Si2 type, X-ray density, X-ray diffraction).", "Measured: volume 20.08 Å³/atom (diffraction)."], "notes_on_the_results": {"notes": ["Another structure of this formula, a measured one (COD 7209401) in space group I4/mmm too but with its atoms arranged differently, lies 92 meV per atom below the crystal. That structure has a formation energy of −0.456 eV per atom and 20.5 Å³ per atom, and is listed with 5 atoms in its primitive cell. On its own mesh of k-points, that structure's gap is zero in r²SCAN.", "No lower state came from starting with parallel spins."]}, "run_times": {"relaxation_and_ground_state": ["The learned potential PET-MAD, first guess at the structure, which DFT may not use (5 atoms): 9 s on 4 vCPUs (AMD EPYC).", "Our DFT code, r²SCAN single point, 5 runs (5 atoms): from 8 s (288 k-points, light settings) to 17 s (288 k-points, spin-polarised, light settings) on 4 vCPUs (Intel Xeon), summing to 67 s.", "Our DFT code, r²SCAN relaxation (5 atoms, 400 k-points, 6 steps): 20 s on 4 vCPUs (Intel Xeon).", "Our DFT code, r²SCAN single point with band energies (5 atoms, 400 k-points, bands at 184 k-points): 15 s on 4 vCPUs (Intel Xeon).", "Our DFT code, r²SCAN single point with density of states (5 atoms, 243 k-points, 1,944-point k-mesh for the density of states): 10 s on 4 vCPUs (Intel Xeon).", "Our DFT code, r²SCAN+SOC single point with density of states (5 atoms, 243 k-points, 1,944-point k-mesh for the density of states): 16 s on 16 vCPUs (Intel Xeon).", "Together these used 12 vCPU-minutes."]}}